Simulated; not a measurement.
{"formula": "C22H26Br2N2O2", "space_group": "P-1", "property": "band gap under pressure", "method": {"name": "r²SCAN+rVV10, from cells of slightly less and more volume with the shape and atoms relaxed, at 0 K", "program": "dft", "known_error": "In our tests of r²SCAN on nine mostly stiff crystals without moments, the gap's dE/d ln V was on average 1.0 eV from the measured one and its dE/dP 7 meV per GPa, though a soft crystal's error per GPa can be many times that."}, "notes": ["Its molecules, chains or layers are only weakly bound to one another, so the modulus, and any slope per GPa, is rough.", "The remaining notes are on the crystal's structure and ground state.", "In a crystal of molecules, the gap in r²SCAN+rVV10 was typically 35 to 45% narrower than by G₀W₀ in our tests."], "caution": "Some of these results are doubtful; see the notes after them.", "structure": {"cell": {"a": 7.958, "b": 8.223, "c": 9.282, "alpha": 66.04, "beta": 66.67, "gamma": 88.84}, "sites": [["C", "2i", 0.0194, 0.306, 0.4415], ["C", "2i", 0.0389, 0.1467, 0.5645], ["C", "2i", 0.1208, 0.9639, 0.2761], ["C", "2i", 0.1728, 0.4089, 0.2892], ["C", "2i", 0.2145, 0.0909, 0.5293], ["C", "2i", 0.2702, 0.2092, 1.0013], ["C", "2i", 0.302, 0.1443, 0.8614], ["C", "2i", 0.3466, 0.3569, 0.2556], ["C", "2i", 0.3671, 0.1972, 0.3738], ["C", "2i", 0.4173, 0.4424, 0.5852], ["C", "2i", 0.4638, 0.265, 0.6895], ["H", "2i", 0.1161, 0.6539, 0.5335], ["H", "2i", 0.1088, 0.8852, 0.7466], ["H", "2i", 0.175, 0.1395, 0.8426], ["H", "2i", 0.2563, 0.9225, 0.2608], ["H", "2i", 0.2527, 0.3509, 0.9542], ["H", "2i", 0.302, 0.4134, 0.558], ["H", "2i", 0.3288, 0.0054, 0.9091], ["H", "2i", 0.393, 0.1984, 0.0293], ["H", "2i", 0.3683, 0.52, 0.6618], ["H", "2i", 0.4202, 0.7051, 0.2843], ["H", "2i", 0.4665, 0.4398, 0.1369], ["H", "2i", 0.5015, 0.1545, 0.3488], ["H", "2i", 0.4863, 0.8083, 0.3911], ["O", "2i", 0.2359, 0.9372, 0.6423], ["N", "2i", 0.1048, 0.1061, 0.1585], ["Br", "2i", 0.1456, 0.6224, 0.1186]], "relaxed_in": "r²SCAN+rVV10", "starting_structure": "a measured one from the Crystallography Open Database"}, "values": {"gap_slope_with_pressure_meV_per_GPa": -87.8, "gap_slope_with_log_volume_eV": 1.02, "least_direct_gap_slope_with_log_volume_eV": 0.73, "hydrostatic_bulk_modulus_GPa": 11.6}, "ground_state": {"method": "r²SCAN+rVV10", "program": "dft", "energy_above_hull_meV_per_atom": 205, "band_gap_eV": 2.85, "magnetic_order": "none"}, "notes_on_the_results": {"notes": ["With 2% less and more volume (steps of 0.02 in ln V), and the shape and atoms relaxed, the pressure changes by +0.25 and −0.21 GPa, which is a bulk modulus of 11.6 GPa. Each 1% of volume changes a by 0.40%, b by 0.46% and c by 0.32%, and the angles too.", "The r²SCAN+rVV10 gap changes by −21 meV when squeezed and by +20 meV when stretched, so dE/d ln V is 1.02 eV and dE/dP is −87.8 meV per GPa.", "The least direct gap changes by −15 meV when squeezed and by +14 meV when stretched, so its dE/d ln V is 0.73 eV and its dE/dP is −62.8 meV per GPa.", "A slope of under 1 eV in the volume is within the method's error, so even its sign is unsure.", "The remaining notes are on the crystal's structure and ground state.", "Its volume ends 6% smaller than in the measured structure from which it began. The calculation leaves out thermal and zero-point expansion."]}, "run_times": {"this_property": ["r²SCAN+rVV10 relaxation in a fixed cell, 9 runs (54 atoms, 96 k-points): from 13 s (1 step) to 2.3 min (7 steps) on 16 vCPUs, summing to 13 min.", "r²SCAN+rVV10 single point with band energies, 3 runs (54 atoms, 3×3×3 k-mesh, bands at 81 k-points): 10 to 32 s each on 16 vCPUs, summing to 74 s.", "Together these used 3.7 vCPU-hours."]}}